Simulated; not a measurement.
{"formula": "BaAu4SnSb2", "space_group": "P4/mmm", "property": "Mössbauer parameters", "of": {"nucleus": "197Au"}, "method": {"name": "r²SCAN+rVV10", "program": "dft", "known_error": "Those of linear gold(I) were 11 to 38% too small, and those of square-planar gold(III) up to 1.9 mm/s off, most of all where the measured one is near zero."}, "notes": ["Spin–orbit coupling is left out, which can move the gradients at and beside Au, Sn and Sb. In our tests it moved some heavy elements' by next to nothing, and Bi's in Bi₂Se₃ by over half.", "Where the asymmetry is near 1, the signs and Vzz's axis say little.", "The line was fitted to shifts from −1.47 to +2.45 mm/s, so one outside that range may be further off."], "values": {"sites": {"Au": {"isomer_shift_mm_per_s": null, "quadrupole_splitting_mm_per_s": 1.53, "Vzz_1e21_V_per_m2": 12.8, "asymmetry": 0.9, "Vzz_axis": "at right angles to c"}}}, "structure": {"cell": {"a": 4.917, "c": 8.265}, "sites": [["Ba", "1a", 0, 0, 0], ["Au", "4i", 0, 0.5, 0.3264], ["Sn", "1b", 0, 0, 0.5], ["Sb", "2h", 0.5, 0.5, 0.1763]], "relaxed_in": "r²SCAN+rVV10", "starting_structure": "a calculated one from the Alexandria database"}, "ground_state": {"method": "r²SCAN+rVV10", "program": "dft", "energy_above_hull_meV_per_atom": 69, "magnetic_order": "none"}, "notes_on_the_results": {"notes": ["The parameters are for atoms at rest. Velocities are for the γ ray of 77.3 keV. The splitting has the sign of eQVzz, for the ground level's tabulated quadrupole moment Q of +547 mb (Stone, IAEA, INDC(NDS)-0833, 2021).", "At Au the isomer shift comes out as +2.50 mm/s.", "By Löwdin's projections in the DFT code, Au's d orbitals hold 9.70 electrons, and dxy + dx²−y² − (dxz + dyz)/2 − dz² is +0.02, with z along the axis of Vzz. These counts move charge from anions to cations, so they compare only between sites with like neighbours, and to about 0.03 electron. A positive imbalance makes Vzz more positive, but uneven p orbitals, which aren't counted, often outweigh it.", "The isomer shift is against a source in Pt, from the density at the nucleus by a straight line that is fitted to the measured shifts of 12 sites. It misses those by nearly a fifth of their range, so the shift isn't given as a value."]}, "run_times": {"this_property": ["r²SCAN+rVV10 single point with electric field gradients (8 atoms, 1,960 k-points): 71 s on 4 vCPUs (Intel Xeon).", "r²SCAN+rVV10 single point with electric field gradients on a coarser k-mesh as a check (8 atoms, 968 k-points): 24 s on 4 vCPUs (Intel Xeon).", "r²SCAN+rVV10 single point (8 atoms, 432 k-points): 25 s on 4 vCPUs (AMD EPYC).", "Together these used 8.0 vCPU-minutes."]}}